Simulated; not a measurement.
{"formula": "LaCeO2Br2", "space_group": "P4mm", "property": "relaxed structure and formation energy", "method": {"name": "r²SCAN+rVV10", "program": "dft", "known_error": "On compounds with a large volume per atom in our tests, it missed measured formation enthalpies by 0.06 eV per atom and volumes by 1.7% on average."}, "notes": ["A learned potential took the relaxation's first steps, and DFT finished it. No distortion of lower symmetry was looked for, except any that an order of spins or orbitals brings, so the crystal may be unstable against one.", "The hull is built from a list of measured and predicted phases of these elements, in the same method. Most of those were relaxed by a learned potential and then loosely by DFT, which in a few left the potential's cell as it was.", "A label such as Br1 counts that element's sites, in the structure's order.", "Our list of phases has no other structure of this formula, so none was compared.", "r²SCAN leaves the 4f electron of trivalent Ce at the Fermi level, which can make an insulator a metal. A partly filled 4f shell has several states in r²SCAN, and a calculation can end in one that is up to 0.1 eV per atom above the lowest.", "Its gap is called direct or indirect in the zone of the magnetic cell, which is twice as large as the crystal's primitive cell and folds its bands.", "Beside the open 4f shell of trivalent Ce, Eu or Yb, the gap in r²SCAN+rVV10 usually opens at the 4f levels, and was 4 to 8 times too narrow in our tests on five oxides.", "r²SCAN+rVV10 can choose the wrong magnetic order, or give one to a crystal that really has none.", "The moment on Ce is the spin alone, without the orbital moment, which opposes the spin and is usually larger."], "values": {"formation_energy_eV_per_atom": -3.277, "energy_above_hull_meV_per_atom": 1, "cohesive_energy_eV_per_atom": 6.15, "band_gap_eV": 0.8, "gap_is_direct": true, "least_direct_gap_eV": 0.8, "density_g_per_cm3": 6.22, "volume_Å3_per_atom": 20.95, "magnetic_order": "antiferromagnetic", "kind_of_order_is_decided_in_this_method": true, "net_moment_μB_per_formula_unit": 0.0, "dimensions_of_bonding": 3, "is_polar": true, "nearest_neighbours_Å": {"Ce–O": 2.37, "La–O": 2.39, "Ce–Br": 3.27, "La–Br": 3.27}, "neighbours": {"La": "4 O at 2.39 Å and 5 Br (4 at 3.27 and 1 at 3.53 Å) [1 more Br at 3.87 Å]", "Ce": "4 O at 2.37 Å and 5 Br (4 at 3.27 and 1 at 3.54 Å) [1 more Br at 3.86 Å]", "O": "2 Ce at 2.37 Å and 2 La at 2.39 Å", "Br1": "4 Ce at 3.27 Å and 1 La at 3.53 Å", "Br2": "4 La at 3.27 Å and 1 Ce at 3.54 Å"}, "shortest_distances_of_other_pairs_Å": {"La–Ce": 3.76}, "lowest_mixture_of_other_formulas": [{"formula": "CeOBr", "space_group": "P4/nmm", "share_of_atoms": 0.5, "formation_energy_eV_per_atom": -3.223, "structure_is_from": "the Materials Project"}, {"formula": "LaOBr", "space_group": "P4/nmm", "share_of_atoms": 0.5, "formation_energy_eV_per_atom": -3.334, "structure_is_from": "the Materials Project"}], "energy_above_that_mixture_meV_per_atom": 1}, "structure": {"cell": {"a": 4.122, "c": 7.399}, "sites": [["La", "1a", 0, 0, 0], ["Ce", "1b", 0.5, 0.5, 0.321], ["O", "2c", 0.5, 0, 0.1637], ["Br", "1a", 0, 0, 0.5226], ["Br", "1b", 0.5, 0.5, 0.7992]], "relaxed_in": "r²SCAN+rVV10", "before_relaxation": {"source": "a calculated one from the Open Quantum Materials Database", "space_group": "P4mm", "cell": {"a": 4.096, "c": 7.935}, "sites": [["La", "1a", 0, 0, 0], ["Ce", "1b", 0.5, 0.5, 0.3081], ["O", "2c", 0.5, 0, 0.152], ["Br", "1a", 0, 0, 0.5021], ["Br", "1b", 0.5, 0.5, 0.8015]]}}, "notes_on_the_results": {"notes": ["Through its 4 O and 5 Br, La shares faces with 4 La, edges with 8 Ce, and corners with 4 La. Through its 4 O and 5 Br, Ce shares faces with 4 Ce, edges with 8 La, and corners with 4 Ce.", "The crystal's strongest bonds, judged by their lengths, formed layers before its relaxation, and now form a three-dimensional network. A bond that joins them, La–Br, has shortened from 3.95 to 3.53 Å.", "The formation energy is relative to double hcp La, fcc Ce, O₂ molecules and solid Br₂."]}, "run_times": {"relaxation_and_ground_state": ["The learned potential PET-MAD, first guess at the structure, which DFT may not use (6 atoms): 12 s on 4 vCPUs (Intel Xeon).", "r²SCAN+rVV10 single point, 15 runs: from 16 s (6 atoms, 192 k-points, light settings) to 4.8 min (12 atoms, 75 k-points, spin-polarised, light settings) on 4 vCPUs (Intel Xeon), summing to 21 min.", "r²SCAN+rVV10 single point, 2 runs (12 atoms, spin-polarised): 13 s (128 k-points, light settings) and 19 s (160 k-points) on 16 vCPUs (AMD EPYC).", "r²SCAN+rVV10 relaxation, 2 runs (6 atoms, spin-polarised): 91 s (294 k-points, 7 steps) and 1.9 min (150 k-points, 13 steps) on 16 vCPUs (Intel Xeon).", "r²SCAN+rVV10 single point with band energies, 2 runs (12 atoms, 160 k-points, spin-polarised): 38 s (bands at 15 k-points) and 41 s (bands at 120 k-points) on 16 vCPUs.", "Together these used 2.8 vCPU-hours."]}}